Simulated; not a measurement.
{"property": "capture of carriers at a defect's level", "host": "silicon", "formula": "Si", "space_group": "Fd-3m", "defect": "N on a site of Si", "symbol": "N_Si", "level": "(+1/0)", "series": ["Capture at the levels of N_Si in silicon", "Capture at the (+1/0) level of N_Si in silicon, alone and with a neighbouring defect", "Capture at the (+1/0) level of defects on a site of Si in silicon", "Capture at the (+1/0) level of N on a group-IV site, in several hosts"], "method": "Every value is calculated by DFT, and not measured, in our plane-wave PAW DFT code. Each is under its method's name: the screened hybrid HSE06; DD-r²SCAN, which is r²SCAN with a share of 1/ε∞ = 0.089 of unscreened exact exchange; the middle-range hybrid HISS; or plain r²SCAN, whose gap is too narrow. The cell has 216 sites, on r²SCAN's lattice, with a shifted 2×2×2 k-mesh and smooth cutoffs centred on 480 eV (HSE06 and HISS) and 510 eV (DD-r²SCAN and r²SCAN). Each charge's start came from a search of many sites, shapes and spins in r²SCAN and HSE06, on an earlier build. HSE06 relaxed those starts. To find two states that a downhill path joins, one charge's structure is then given the other charge and relaxed. Each method relaxed both states at those spins, and followed each along the line through the minima, with closed shells kept unpolarised. Lower electronic states were searched for at both minima's structures, and not at the other points. The points take a looser SCF tolerance than the default, which moved a test's energy by under 0.2 meV. Where the carrier leaves its orbital on the defect, the difference of the two curves is extended as a straight line. Levels have Kumagai and Oba's correction (Phys. Rev. B 89, 195205), and count from that method's own band edges. Cross-sections follow Alkauskas, Yan and Van de Walle (Phys. Rev. B 90, 075202), on each method's anharmonic curves. All take HSE06's electron–phonon coupling with the bands within 26 meV of the edge, uncorrected for the cell's charge, and a point charge's Sommerfeld factor at HSE06's harmonic mean mass. That analysis is by our own code. There is no spin–orbit coupling, dispersion term, vibrational entropy or narrowing of the gap by vibrations.", "lab_check": {"result": "This kind missed most of the marks that were set before it was compared with measurements. Only its levels passed. The figures are HSE06's, mostly for Si, Ge and GaN, and no gate oxide or silicon nitride was checked.", "levels": "Passed in HSE06 and DD-r²SCAN, and missed in the other two. 55 of 57 were found, and missed by 0.13 eV on average (10% of the gap), and by up to 0.67. DD-r²SCAN's missed by 0.13, HISS's by 0.18 and r²SCAN's by 0.28. Differences within a host missed by 0.14 eV, which is 90% of their mean size, though those over 0.2 eV had the right sign in 93% of pairs. The only three in oxides (Ga₂O₃ and ZnO) were all about 0.4 eV too shallow (34 to 71% of their depth). HSE06's gaps of GaN and AlN are 8% too narrow, and the other hybrids' 5 to 16% too wide. Oxides' gaps may be further off.", "relaxation_energies": "Missed. 20 were too large by 0.17 eV on average (53% of the measured mean), as an offset and not a factor, and the other hybrids' were larger still. In GaN about 0.07 eV of that comes from how the measured ones are defined. Changes within a host were good to 28%, and those over 0.1 eV had the right sign in 96% of pairs. Ten phonon energies were 37% too low, largely as they leave out the ions beyond the cell.", "light": "Missed. All 16 energies were too low, by 0.45 eV on average (17%; DD-r²SCAN's missed by 12% and HISS's by 11%) and by up to 1.3 in ZnO, though changes over 0.2 eV within a host all had the right sign. Ten widths in GaN were within 11% on average, but their order was unreliable.", "cross_sections": "Missed badly. 30 of 44 got a value. The 16 that release under three times their relaxation energy were off by a median factor of 10, and by up to 10⁵. The other 14 were off by a median factor of about 6,000, and by up to 10¹⁰ or more, nearly all too low, as were all 7 at attractive centres.", "barriers": "Missed. The cross-sections' own had a value for only 11, which missed by 0.02 eV on average, or as much as their size. Of the 16 classical barriers on the curves, 8 were under 0.1 eV, and the rest were 0.12 to 2.3 eV. So a high barrier or a small cross-section here doesn't show that the real capture is slow."}, "known_error": "A random sample, of 69 levels of 25 defects, was repeated in HSE06 in a cell about twice as large, at one k-point. In gaps over 2 eV the levels moved by 0.3% of the gap on average, the relaxation energies by 1.5% of their mean and the barriers by 5% of theirs. In narrower gaps those were 1.3%, 7% and 27%, the last mostly in a few cases. Cross-sections typically moved under twofold, but at worst by over 10⁵ (in Ge). By the later, fuller set of those repeats, about one in nine distances between the minima, and one in seven Huang–Rhys factors, moved by 10% or more. Searching 26 crossings in all coordinates changed their barriers by about 20% of their mean, and lowered 5 by over 0.1 eV. In a small cell, VASP's HSE06 repeated 172 sums of the two relaxation energies to 0.3% of their mean in the wider gaps, and to 0.5% in the narrower. In one more it ended in another electronic state, and was 55% higher. A barrier that rests on an extended curve is rough. Searching 61 defects again, with three times the random moves, found a lower state at 7 of their 183 stable charges (4%).", "definitions": "Q is the mass-weighted distance along the straight line from the higher charge's minimum (x = 0) to the lower's (x = 1). A charge's relaxation energy is its energy at the other's structure above its own minimum. Its phonon energy is from the cell's curvature along Q about that minimum, and its Huang–Rhys factor counts the phonons in its relaxation. A barrier on the curves is the least classical energy at which the two states meet, with the carrier at its band's edge. Tunnelling or a crossing off the line can make a real activation energy far lower, and a repulsive centre's field adds to it. Marcus's is (released − λ)²/4λ, for the mean relaxation energy λ, where the two are within twofold. A capture is inverted if it releases more than the final charge's relaxation energy. Light's energies are vertical ones, between the level and that band's edge. They're given where they lie in the gap and both charges keep the carrier on the defect, and don't show that it glows. A width is at half height, for a Gaussian. It takes one vibration along the line for all those in the cell, and so is narrower than they would give wherever soft and stiff ones both take part. A cross-section is for direct capture by many phonons alone, into one final structure, and is the coefficient over √(3kT/m), with the density-of-states mass. It leaves out capture through excited or hydrogen-like states, other vibrations, Auger capture and light, so a real one can be far larger. The carrier is taken to be in its band, though many oxides trap holes by themselves. A host's atom between the sites, with an empty site beside it, has sometimes just swung aside by about 1 Å, with its bonds whole. A small v is a vacancy.", "notes_with_values_in_HSE06_unless_they_name_another_method": ["Some of these results are doubtful; see the notes after them."], "band_gap_eV": {"HSE06": 1.14, "DD-r²SCAN": 1.15, "HISS": 1.42, "r²SCAN": 0.77}, "level_above_valence_band_eV": {"HSE06": 0.47, "DD-r²SCAN": 0.34, "HISS": 0.53, "r²SCAN": 0.17}, "distance_between_the_minima_u½Å": {"HSE06": 4.76, "DD-r²SCAN": 4.74, "HISS": 4.95, "r²SCAN": 4.64}, "longest_move_of_an_atom_Å": {"HSE06": 0.58, "DD-r²SCAN": 0.59, "HISS": 0.6, "r²SCAN": 0.58}, "states": [{"charge": 1, "net_spin_μB": 0, "structure_in_HSE06": "One N lies on a 4-fold site of Si, with 4 Si at 2.02 Å.", "relaxation_energy_eV": {"HSE06": 0.46, "DD-r²SCAN": 0.4, "HISS": 0.44}, "phonon_energy_meV": {"HSE06": 37, "DD-r²SCAN": 35, "HISS": 37, "r²SCAN": 34}, "Huang_Rhys_factor": {"HSE06": 13.0, "DD-r²SCAN": 11.0, "HISS": 12.0, "r²SCAN": 10.0}}, {"charge": 0, "net_spin_μB": 1, "structure_in_HSE06": "One N lies 0.58 Å from a 4-fold site of Si, with 3 Si at 1.84 Å.", "relaxation_energy_eV": {"HSE06": 0.28, "HISS": 0.53, "r²SCAN": 0.26}, "phonon_energy_meV": {"HSE06": 21, "DD-r²SCAN": 21, "HISS": 23, "r²SCAN": 21}, "Huang_Rhys_factor": {"HSE06": 14.0, "DD-r²SCAN": 16.0, "HISS": 23.0, "r²SCAN": 13.0}}], "electron_capture": {"reaction": "N_Si(+1) + e⁻ → N_Si(0)", "centre": "attractive", "energy_released_eV": {"HSE06": 0.67, "DD-r²SCAN": 0.81, "HISS": 0.9, "r²SCAN": 0.6}, "barrier_on_the_curves_eV": {"HSE06": "not found, as the level stops moving", "DD-r²SCAN": "not found, as the level stops moving", "HISS": "not found, as the level stops moving", "r²SCAN": "not found, as the level stops moving"}, "Marcus's_barrier_eV": {"HSE06": 0.06, "DD-r²SCAN": 0.13, "HISS": 0.08, "r²SCAN": 0.07}, "emitted_light_eV": {"HSE06": 0.39, "DD-r²SCAN": 0.47, "HISS": 0.36, "r²SCAN": 0.34}, "absorbed_light_that_frees_the_carrier_eV": {"HSE06": 1.13, "HISS": 1.34}, "no_cross_section": "The curves give none."}, "hole_capture": {"reaction": "N_Si(0) + h⁺ → N_Si(+1)", "centre": "neutral", "energy_released_eV": {"HSE06": 0.47, "DD-r²SCAN": 0.34, "HISS": 0.53, "r²SCAN": 0.17}, "barrier_rests_on_an_extended_curve_in": "r²SCAN", "barrier_on_the_curves_eV": {"HSE06": 0.0, "DD-r²SCAN": 0.02, "HISS": "not found, as the level stops moving", "r²SCAN": 0.1}, "Marcus's_barrier_eV": {"HSE06": 0.01, "DD-r²SCAN": 0.0, "HISS": 0.0, "r²SCAN": 0.01}, "emitted_light_eV": {"HISS": 0.08}, "absorbed_light_that_frees_the_carrier_eV": {"HSE06": 0.75, "DD-r²SCAN": 0.68, "HISS": 1.06, "r²SCAN": 0.43}, "no_cross_section": "No usable electron–phonon coupling was obtained."}, "agreement_between_methods": {"the_level_lies": {"in the gap's lower half": "HSE06, DD-r²SCAN, HISS and r²SCAN"}, "the_electron's_capture_is": {"inverted": "HSE06, DD-r²SCAN, HISS and r²SCAN"}, "the_hole's_capture_is": {"inverted": "HSE06 and HISS", "not inverted": "DD-r²SCAN and r²SCAN"}, "range_of_λ_among_the_hybrids_as_percent_of_its_mean": 30}, "atoms_in_HSE06": {"orbital_that_takes_the_carrier": "By Löwdin's projections at x = 0.4 and one k-point, which can make like atoms differ, it has 34% on Si2 (mostly p) and 13% on N1 (mostly s), and 8% on the half of the atoms that is furthest from the defect.", "bonds_and_near_distances_that_change_most_Å_from_+1_to_0": ["Si2–N1 2.017 → 3.133", "Si4–N1 2.018 → 1.839", "Si3–N1 2.017 → 1.839", "Si1–N1 2.017 → 1.839", "Si6–Si2 2.411 → 2.325", "Si5–Si2 2.411 → 2.325"], "columns": "atom | place at x = 0, in Å from the defect's middle | move to x = 1, in Å | moments at x = 0 and 1, in μB", "nearest_atoms": ["N1 | 0.00 0.00 0.00 | -0.34 0.33 0.33 | 0.00 0.06", "Si1 | 1.16 1.17 1.16 | -0.15 0.05 0.05 | 0.00 0.02", "Si2 | 1.16 -1.17 -1.17 | 0.31 -0.31 -0.31 | 0.00 0.48", "Si3 | -1.17 -1.17 1.16 | -0.05 0.15 0.05 | 0.00 0.02", "Si4 | -1.17 1.16 -1.17 | -0.05 0.05 0.15 | 0.00 0.02", "Si5 | 2.65 0.03 -2.65 | 0.11 -0.05 -0.11 | 0.00 0.05", "Si6 | -0.03 -2.65 -2.65 | 0.05 -0.11 -0.11 | 0.00 0.05"]}, "curves_in_HSE06": {"columns": "x | Q in u½Å | the cell's energy in eV above its own minimum, of N_Si(+1) | of N_Si(0). Brackets mark a point that the curve leaves out, as one charge's electrons are changing their state there or before it, and a dash one that wasn't obtained.", "points": ["-0.50 | -2.36 | 2.672 | (2.904)", "-0.43 | -2.03 | 1.630 | (1.872)", "-0.30 | -1.44 | 0.591 | (0.852)", "0.00 | 0.00 | 0.000 | (0.281)", "0.20 | 0.95 | 0.078 | (0.307)", "0.40 | 1.91 | 0.205 | 0.271", "0.60 | 2.86 | 0.311 | 0.153", "0.80 | 3.81 | 0.391 | 0.043", "1.00 | 4.76 | 0.462 | 0.000", "1.37 | 6.51 | 0.674 | 0.170", "1.68 | 8.02 | 1.050 | 0.601", "2.05 | 9.74 | 1.756 | 1.383", "2.45 | 11.67 | 2.899 | 2.578"]}, "host_crystal": {"primitive_cell_Å": ["0.0000 2.7221 -2.7221", "-2.7221 -2.7221 0.0000", "0.0000 2.7221 2.7221"], "supercell_matrix": [[-3, -6, -3], [-3, 0, 3], [-3, 0, -3]], "nearest_image_Å": 16.3, "means_over_directions_in_HSE06": {"optical_permittivity": 11.22, "static_permittivity": 11.2}, "masses_of_one_band_and_valley_in_HSE06": {"electron": {"density_of_states": 0.32, "harmonic_mean": 0.26}, "hole": {"density_of_states": 0.57, "harmonic_mean": 0.22}}}, "notes_on_the_results": {"notes_with_values_in_HSE06_unless_they_name_another_method": ["In HSE06, DD-r²SCAN, HISS and r²SCAN the level stops moving along the line before it reaches the conduction band. An excited state, which an extended curve may follow, or other motions could still take it there, so this doesn't show that electrons are captured slowly.", "In HSE06, DD-r²SCAN, HISS and r²SCAN the curves leave out one or more points at or between the minima, from where the energy or slope breaks from their trend, so barriers beyond that are less sure.", "In HISS the level stops moving along the line before it reaches the valence band. An excited state, which an extended curve may follow, or other motions could still take it there, so this doesn't show that holes are captured slowly.", "In HISS an atom moves by over 0.6 Å, so one straight vibration describes the change only roughly.", "In r²SCAN the relaxation energy of N_Si(+1) is from a calculated point that the curves leave out. The extended curve passes above it, at 0.46 eV, since the extension can overshoot, so the hole's barrier is rough."]}, "run_times": ["HSE06 relaxation and search for lower electronic states in our DFT code, 3 runs (216 atoms): 38 to 54 s each on one H200.", "HSE06 in our DFT code: both charges' relaxations, the points of both curves, and the searches for lower electronic states (216 atoms): 475 s on one H200.", "HSE06 relaxation of the perfect supercell, and band edges in the primitive cell, in our DFT code (216 atoms): 28 s on one H200.", "HSE06 electron–phonon couplings with the band edges in our DFT code (216 atoms): 460 s on one H200.", "DD-r²SCAN in our DFT code: both charges' relaxations, the points of both curves, and the searches for lower electronic states (216 atoms): 695 s on one H200.", "DD-r²SCAN relaxation of the perfect supercell, and band edges in the primitive cell, in our DFT code (216 atoms): 21 s on one H200.", "HISS in our DFT code: both charges' relaxations, the points of both curves, and the searches for lower electronic states (216 atoms): 546 s on one H200.", "HISS relaxation of the perfect supercell, and band edges in the primitive cell, in our DFT code (216 atoms): 29 s on one H200.", "r²SCAN in our DFT code: both charges' relaxations, the points of both curves, and the searches for lower electronic states (216 atoms): 4,446 s on 32 vCPUs (AMD EPYC).", "r²SCAN relaxation of the perfect supercell, and band edges in the primitive cell, in our DFT code (216 atoms): 48 s on 32 vCPUs (AMD EPYC)."]}